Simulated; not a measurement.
{"formula": "In4GeSb2Po", "space_group": "I-42m", "property": "electric field gradients and quadrupole couplings", "method": {"name": "r²SCAN+rVV10", "program": "dft", "known_error": "In our tests on 74 crystals, 83 quadrupole couplings of various elements lay typically 10% from the measured ones, and within 25% four times in five, though small ones can be far off."}, "notes": ["The gradients are for atoms at rest. Vzz is the tensor's principal value of largest size. A coupling is the size of eQVzz/h, for the isotope's tabulated quadrupole moment Q (Stone, IAEA, INDC(NDS)-0833, 2021).", "Spin–orbit coupling is left out, which can move the gradients at and beside In, Sb and Po. In our tests it moved some heavy elements' by next to nothing, and Bi's in Bi₂Se₃ by over half.", "We haven't compared a gradient at Po with measurement, so the known error doesn't cover it.", "The remaining notes are on the crystal's structure and ground state.", "Nearly all the compounds of Po from which the hull is built are copies of like elements' compounds, so a missing competing phase is likelier than usual."], "caution": "Some of these results are doubtful; see the notes after them.", "structure": {"cell": {"a": 6.491, "c": 12.977}, "sites": [["In", "8i", 0.2242, 0.2242, 0.1242], ["Ge", "2a", 0, 0, 0], ["Sb", "4d", 0, 0.5, 0.25], ["Po", "2b", 0, 0, 0.5]], "relaxed_in": "r²SCAN+rVV10", "starting_structure": "a guess, made by putting other elements into another crystal's structure, with its cell estimated from like compounds, by learned potentials and a fit to DFT's volumes"}, "values": {"sites": {"In": {"Vzz_1e21_V_per_m2": 14.7, "asymmetry": 0.75, "isotope": "115In", "quadrupole_coupling_size_MHz": 275, "highest_NQR_line_MHz": 43.6}, "Ge": {"Vzz_1e21_V_per_m2": -0.85, "asymmetry": 0.0, "isotope": "73Ge", "quadrupole_coupling_size_MHz": 4.04, "highest_NQR_line_MHz": 0.674}, "Sb": {"Vzz_1e21_V_per_m2": 0.57, "asymmetry": 0.0, "Vzz_axis": "along c", "isotope": "121Sb", "quadrupole_coupling_size_MHz": 7.5, "highest_NQR_line_MHz": 2.25}, "Po": {"Vzz_1e21_V_per_m2": -7.96, "asymmetry": 0.0}}}, "ground_state": {"method": "r²SCAN+rVV10", "program": "dft", "energy_above_hull_meV_per_atom": 12, "magnetic_order": "none"}, "notes_on_the_results": {"notes": ["By Löwdin's projections, Sb's p orbital along the axis of Vzz holds 1.17 electrons, and the two across it 1.18 each on average. These counts move charge from anions to cations, so they compare only between sites with like neighbours, and to about 0.03 electron. In our tests an imbalance of under 0.2 electron followed the gradient poorly.", "At In, Ge and Po, a coarser mesh of k-points may change the gradient by up to a quarter, or by 0.04 × 10²¹ V/m² where it is small.", "The remaining notes are on the crystal's structure and ground state.", "The ground state's bands, in r²SCAN+rVV10, touch or overlap only slightly, and that functional can close a real gap."]}, "run_times": {"this_property": ["r²SCAN+rVV10 single point with electric field gradients, 2 runs (8 atoms): 23 s (800 k-points) and 40 s (1,600 k-points) on 16 vCPUs (Intel Xeon).", "r²SCAN+rVV10 single point (8 atoms, 392 k-points): 70 s on 4 vCPUs (Intel Xeon).", "Together these used 21 vCPU-minutes."]}}